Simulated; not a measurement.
{"formula": "C2H3ClCuN", "space_group": "Pnma", "property": "refractive index and optical absorption", "method": {"name": "r²SCAN+rVV10 by independent particles, moved to HSE06's gap, without excitons, local fields, phonons or spin–orbit coupling", "program": "dft", "known_error": "In our tests on 54 crystals with direct gaps over 1.2 eV, it missed the refractive index measured below the gap by 3% on average, while Abbe numbers were about a quarter too high, and absorption near the edge was often only half the measured."}, "notes": ["Local fields would lower the index and the absorption most for light polarised perpendicular to its chains.", "The onsets rest on HSE06's gap, which is too narrow in such halides, and leave out excitons, which lower a real edge and so take back part of that error. In our tests on five, that gap lay from 1.5 eV under the measured edge of absorption to 0.3 above it.", "Coordinates of k are in the reciprocal axes of the conventional cell.", "The remaining notes are on the crystal's structure and ground state.", "r²SCAN binds monovalent Cu in halides too weakly against divalent Cu and the metal, by 0.3 to 0.5 eV for each Cu atom in our tests against measurement. So it makes the real CuCl, CuBr and CuI unstable, and halides with less Cu too stable.", "r²SCAN+rVV10 puts Cu's and Ag's filled d levels too high, so such a compound's gap is typically 0.6 to 1.1 eV too narrow, and can close."], "values": {"refractive_index_at_long_wavelengths": 1.8, "electronic_permittivity": 3.23, "refractive_index_at_589_nm": 1.84, "refractive_index_at_589_nm_by_polarisation": {"along a": 2.07, "along b": 1.71, "along c": 1.71}, "birefringence_at_long_wavelengths": 0.324, "birefringence_at_589_nm": 0.365, "abbe_number": 27, "onset_of_direct_absorption_at_1_per_μm_eV": 4.59, "onset_above_band_gap_eV": 0.32, "onset_of_direct_absorption_at_10_per_μm_eV": 4.72, "direct_absorption_at_589_nm_per_μm": 0, "efficiency_of_an_ideal_solar_cell_0.5_μm_thick_by_direct_absorption_percent": 0.0}, "structure": {"cell": {"a": 8.479, "b": 3.805, "c": 11.948}, "sites": [["Cu", "4c", 0.1189, 0.25, 0.0618], ["C", "4c", 0.1307, 0.25, 0.3564], ["C", "4c", 0.4653, 0.25, 0.1171], ["N", "4c", 0.3329, 0.25, 0.094], ["H", "4c", 0.2009, 0.25, 0.4331], ["H", "8d", 0.1606, 0.0195, 0.3067], ["Cl", "4c", 0.0231, 0.25, 0.874]], "relaxed_in": "r²SCAN+rVV10", "starting_structure": "a measured one from the Crystallography Open Database"}, "ground_state": {"method": "r²SCAN+rVV10", "program": "dft", "energy_above_hull_meV_per_atom": 254, "magnetic_order": "none"}, "notes_on_the_results": {"notes": ["Every transition is moved up by 1.34 eV, which makes the least direct gap 4.48 eV, as in HSE06. The band gap in HSE06 is 4.27 eV, and without phonons nothing is absorbed between the two.", "The transition across r²SCAN+rVV10's least direct gap, at a point near k = (0.39, 0, 0), is weak: its Kane energy 2|p|²/m is 0.01 eV, as a mean over polarisations (0.00 along a, 0.03 along b and 0.00 along c). That is summed over the 2 transitions within about 0.03 eV of the lowest. The first transition at that point whose mean Kane energy is 1 eV or more lies 0.94 eV higher.", "The polarisations' onsets lie close together: their spread, from where one reaches 1 per μm to where all do, is 0.03 eV.", "Up to 11 eV, the mean ε₂, smoothed, has peaks of 3.6 at 5.5 eV and 6.3 at 9.9 eV.", "The remaining notes are on the crystal's structure and ground state.", "Its volume ends 8% smaller than in the measured structure from which it began. The calculation leaves out thermal and zero-point expansion."]}, "run_times": {"this_property": ["HSE06 single point with band energies (32 atoms, 30 k-points, bands at 8 k-points): 46 s on 16 vCPUs (AMD EPYC).", "r²SCAN+rVV10 single point with independent-particle optics, 2 runs (32 atoms, 48 k-points): 18 s (1 k-point for the optics, 48 empty bands) and 3.3 min (87 empty bands) on 16 vCPUs (AMD EPYC).", "Together these used 70 vCPU-minutes."]}}